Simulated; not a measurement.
{"series": "Single impacts of O on bare amorphous InGaZnO₄, along the normal, aimed at a point 0.1 Å from the highest In atom", "what_changes": "the impact's energy", "about": "These values are gathered from the members' own records, and the series may have further members that aren't given here. A pair of members is compared in the methods that have both. The methods disagree on it if two put it in opposite orders, each by more than any stated margin, and it's otherwise too close to tell if one is within that margin. Signs are counted likewise. A percentage is null where the mean size is within the margin. Agreement between methods doesn't show that they're right.", "quantities": [{"quantity": "the share of its energy that the projectile takes away, in %", "methods_and_checks": ["Each value is from one trajectory of a neutral atom into a slab at rest, by Born–Oppenheimer dynamics in VASP in the functional that is named. It hasn't been checked against measurements. The periodic cells are small, which can change what leaves and the damage. Such cells were tested against much larger ones with Ar, on a learned potential. Where either cell lost an atom off its top, both lost as many in about 70%. The counts of broken bonds differed by 28% of their mean. Bonds are judged by distance."], "members": [{"member": "5 eV", "note": "In r²SCAN: The O is reflected, and keeps 1.83 eV (36.6% of its energy). Nothing else leaves within 148 fs. No bond is left broken or new.", "r²SCAN": 36.6}, {"member": "25 eV", "note": "In r²SCAN: The O is reflected, and keeps 13.52 eV (54.1% of its energy). Nothing else leaves within 527 fs. Once relaxed, atoms of the slab that have moved by over 1 Å: 1 Ga and 1 O (the deepest began 1.2 Å beneath the host's top). The furthest move is 2.51 Å. Bonds between its remaining atoms that are broken: 1 In–O and 1 Zn–O. New ones: 1 Zn–O, 1 In–O and 1 Ga–O (1.94 to 2.23 Å). Its own record lists a doubt.", "r²SCAN": 54.1}]}, {"quantity": "the projectile's greatest depth beneath the host's highest atom, in Å", "methods_and_checks": ["Each value is from one trajectory of a neutral atom into a slab at rest, by Born–Oppenheimer dynamics in VASP in the functional that is named. It hasn't been checked against measurements."], "members": [{"member": "5 eV", "r²SCAN": -0.38}, {"member": "25 eV", "note": "Its own record lists a doubt.", "r²SCAN": -0.05}]}, {"quantity": "the greatest kinetic energy of any of the slab's atoms, in eV", "methods_and_checks": ["Each value is from one trajectory of a neutral atom into a slab at rest, by Born–Oppenheimer dynamics in VASP in the functional that is named. It hasn't been checked against measurements."], "members": [{"member": "5 eV", "r²SCAN": 1.78}, {"member": "25 eV", "note": "Its own record lists a doubt.", "r²SCAN": 10.05}]}, {"quantity": "the potential energy at the step with the greatest force on the projectile, in eV", "methods_and_checks": ["Single points in VASP on structures from one r²SCAN trajectory for each member, counted from the slab at rest and the projectile far away. All the methods share those structures, and what an impact leaves is partly chance, so their agreement doesn't make a jump between members a trend. No such energy has been checked against a measurement."], "members": [{"member": "5 eV", "r²SCAN": 4.0, "r²SCAN+rVV10": 3.93, "PBEsol": 3.27, "RPBE": 4.25}, {"member": "25 eV", "note": "Its own record lists a doubt.", "r²SCAN": 21.75, "r²SCAN+rVV10": 21.67, "PBEsol": 20.31, "RPBE": 21.85}], "agreement": {"margin": 0.2, "all methods": {"on_each_member's_sign": {"agree": 2, "disagree": 0}, "on_each_pair's_order": {"agree": 1, "disagree": 0}}, "r²SCAN+rVV10 against r²SCAN": {"on_each_member's_sign": {"agree": 2, "disagree": 0}, "on_each_pair's_order": {"agree": 1, "disagree": 0}, "mean_difference": -0.075, "mean_absolute_difference_as_percent_of_the_mean_size": 0.6, "mean_absolute_difference_in_changes_between_members_as_percent_of_their_mean_size": 0.1}, "PBEsol against r²SCAN": {"on_each_member's_sign": {"agree": 2, "disagree": 0}, "on_each_pair's_order": {"agree": 1, "disagree": 0}, "mean_difference": -1.09, "mean_absolute_difference_as_percent_of_the_mean_size": 8.4, "mean_absolute_difference_in_changes_between_members_as_percent_of_their_mean_size": 4.0}, "RPBE against r²SCAN": {"on_each_member's_sign": {"agree": 2, "disagree": 0}, "on_each_pair's_order": {"agree": 1, "disagree": 0}, "mean_difference": 0.175, "mean_absolute_difference_as_percent_of_the_mean_size": 1.4, "mean_absolute_difference_in_changes_between_members_as_percent_of_their_mean_size": 0.8}}}]}